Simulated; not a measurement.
{"formula": "Ca2LaRuC4", "space_group": "C2/m", "property": "Mössbauer parameters", "of": {"nucleus": "99Ru"}, "method": {"name": "r²SCAN", "program": "dft", "known_error": "In our tests its isomer shifts missed 11 measured ones by 0.06 mm/s on average, of a range of 1.9."}, "notes": ["The parameters are for atoms at rest. Velocities are for the γ ray of 89.4 keV. The coupling is eQVzz, for the excited level's tabulated quadrupole moment Q of +231 mb (Stone, IAEA, INDC(NDS)-0833, 2021).", "The isomer shift is against Ru metal, from the density at the nucleus by a straight line that is fitted to the measured shifts of 11 sites. Four of those are complex ions, which we calculated in salts of our own choice. We haven't compared this nucleus's calculated couplings with measured ones."], "structure": {"cell": {"a": 16.832, "b": 3.755, "c": 4.335, "beta": 99.54}, "sites": [["Ca", "4i", 0.1774, 0, 0.7115], ["La", "2a", 0, 0, 0], ["Ru", "2d", 0, 0.5, 0.5], ["C", "4i", 0.3289, 0, 0.7749], ["C", "4i", 0.394, 0, 0.6516]], "relaxed_in": "r²SCAN", "starting_structure": "a calculated one from the Open Quantum Materials Database"}, "values": {"sites": {"Ru": {"isomer_shift_mm_per_s": 0.01, "quadrupole_coupling_mm_per_s": -1.77, "Vzz_1e21_V_per_m2": -22.8, "asymmetry": 0.11, "Vzz_axis": "towards a neighbouring C"}}}, "ground_state": {"method": "r²SCAN", "program": "dft", "energy_above_hull_meV_per_atom": 72, "magnetic_order": "none"}, "notes_on_the_results": {"notes": ["By Löwdin's projections, Ru's d orbitals hold 7.38 electrons, and dxy + dx²−y² − (dxz + dyz)/2 − dz² is +0.61, with z along the axis of Vzz. These counts move charge from anions to cations, so they compare only between sites with like neighbours, and to about 0.03 electron. A positive imbalance makes Vzz more positive, but uneven p orbitals, which aren't counted, often outweigh it."]}, "run_times": {"this_property": ["r²SCAN single point with electric field gradients, 2 runs (8 atoms): 17 s (1,620 k-points) and 29 s (3,072 k-points) on 16 vCPUs (AMD EPYC).", "r²SCAN single point (8 atoms, 675 k-points): 11 s on 16 vCPUs (AMD EPYC).", "Together these used 15 vCPU-minutes."]}}